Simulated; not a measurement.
{"formula": "Ca2BiVO6", "space_group": "Cmc2_1", "property": "point defect", "of": {"defect": "Co on V's site"}, "method": {"name": "r²SCAN supercell at one k-point, searched from several starting structures in PBEsol, corrected for its size, and set against HSE06's band edges", "program": "VASP 6.6.1, with our DFT code for the band edges and the permittivity, and pydefect 0.10.1 for the correction", "known_error": "Twenty-nine levels of Ti to Cu, nearly all in tetrahedral semiconductors, were 0.2 eV from measured ones on average, but both in gaps of over 3.5 eV were 0.8 too high; formation energies were 0.5 eV off for Schottky and Frenkel pairs, nearly all in halides, and a like calculation of neutral oxygen vacancies was 0.8 eV off."}, "notes": ["Charges from +2 to −4 were calculated, in a supercell of 80 atoms whose images lie 10.5 Å apart. There, at one mean-value k-point, away from Γ, VASP relaxed 38 defect structures with PBEsol, and then, with r²SCAN, the best at each charge that the defect held. A relaxation stops, often at its first step in the second functional, once it is predicted to gain under 4 meV more in the first or 8 meV in the second, and that gain is counted. One that runs out of steps may have up to 50 meV left. The size correction (after Kumagai and Oba) uses a static permittivity of 9.9 to 15.7 by axis.", "Only the nearest neighbours are listed, so longer bonds may be left out."], "caution": "Some of these results are doubtful; see the notes after them.", "values": {"stable_charges": null, "transition_levels": null, "formation_energy_with_fermi_level_at_valence_band_top_eV": null, "formation_energy_with_fermi_level_in_mid_gap_eV": null}, "structure": {"cell": {"a": 8.877, "b": 11.937, "c": 5.545}, "sites": [["Ca", "8b", 0.1965, 0.1064, 0], ["Bi", "4a", 0, 0.4099, 0.0139], ["V", "4a", 0, 0.1836, 0.4523], ["O", "4a", 0, 0.0534, 0.3216], ["O", "4a", 0, 0.1825, 0.7621], ["O", "8b", 0.1525, 0.496, 0.7532], ["O", "8b", 0.1559, 0.2475, 0.3343]], "relaxed_in": "r²SCAN", "starting_structure": "a calculated one from the Materials Project"}, "ground_state": {"method": "r²SCAN", "program": "our DFT code", "energy_above_hull_meV_per_atom": 0, "magnetic_order": "none"}, "notes_on_the_results": {"notes": ["The band edges are HSE06's, by our DFT code, 4.2 eV apart. Aligned by the mean electrostatic potential, HSE06's valence-band top lies 0.43 eV below r²SCAN's, and its conduction-band bottom 0.55 eV above r²SCAN's, whose gap is 3.22 eV with the supercell's settings. These values leave out spin–orbit coupling, which hardly changes the ground state's gap. Unless it is said below, a deep level stays put while those edges move, so its depth changes by that edge's shift.", "The defect's levels aren't settled, since at a charge of −4 a run didn't finish or didn't settle.", "The study goes on without counting those runs of the defect, so none of the numbers below is settled. As the Fermi level rises through the gap, the defect's charge goes from +2 to +1, then 0, then −1, then −2, then −3. (+2/+1) lies 0.15 eV above the valence-band top and 4.06 eV below the conduction-band bottom. (+1/0) lies 0.57 eV above the valence-band top and 3.63 eV below the conduction-band bottom. (0/−1) lies 0.98 eV above the valence-band top and 3.23 eV below the conduction-band bottom. (−1/−2) lies 2.53 eV above the valence-band top and 1.67 eV below the conduction-band bottom. (−2/−3) lies 3.46 eV above the valence-band top and 0.74 eV below the conduction-band bottom.", "At a charge of −2, with four unpaired electrons and 76% of the atoms' spin on one Co, it has 4 O at 1.81 to 1.92 Å, where V had 4 O at 1.71 Å. At a charge of −3, with three unpaired electrons and 88% of the atoms' spin on one Co, it has 4 O at 1.90 to 1.98 Å, where V had 4 O at 1.71 Å. At a charge of −1, with five unpaired electrons and 66% of the atoms' spin on one Co, it has 4 O at 1.78 to 1.81 Å, where V had 4 O at 1.71 Å. At a charge of 0, it has 4 O at 1.69 to 1.72 Å, where V had 4 O at 1.71 Å. At a charge of +1, with one unpaired electron and 39% of the atoms' spin on one Co, it has 4 O at 1.67 to 1.70 Å, where V had 4 O at 1.71 Å.", "Formation energy, not settled: 0.16 eV with the Fermi level in mid-gap (0.57 eV at the valence-band top and −4.35 eV at the conduction-band bottom), under the conditions of growth that favour the defect most, with chemical potentials, counted from the elements at 0 K, of −1.86 eV for Co and −8.06 eV for V, in equilibrium with O₂ gas at 1000 K and 1 bar, solid CaBi₂O₄ from the Materials Project, solid CaO from the Materials Project and solid Ca₂Co₅O₁₀ (structure by analogy). Where the energy is below zero, the defect would form until it had moved the Fermi level.", "At a charge of −2 the defect can capture a hole from the valence-band top, which frees 2.53 eV. Its luminescence isn't settled, since its levels aren't, so these numbers are only for information. The atoms then move, by 2.5 amu^½ Å in mass-weighted distance, and give 0.86 eV to phonons, so the emission peaks at 1.67 eV. Of that relaxation, 0.28 eV is the correction for the cell's size, mostly for the ions' polarisation beyond it. The motion and its forces are only those within the cell. By the forces that set off that motion, the phonons' mean energy is 56 meV, and so the Huang–Rhys factor is 15. That makes the band 0.52 eV wide at half its height in the cold, and 0.58 eV at 300 K. The two states' parabolas cross 0.81 eV up, which is the classical barrier to capture without light. Any error in HSE06's gap passes into these energies.", "At a charge of −4 at least one starting structure didn't settle, or rearranged the whole cell, and is left out. Where Co has a partly filled d or f shell, its levels are less sure, since r²SCAN misplaces such a shell. The spin isn't settled, since with four unpaired electrons the charge of 0 lies only about 0.01 eV higher than with none. At a charge of −4 a state with two unpaired electrons lay lowest in PBEsol, but had some of its charge in a band. So the one that was kept, with no unpaired electrons, may be an excited state, and that charge more stable than it seems. That near the valence-band top, and at so high a charge, (+2/+1) may not lie in the gap at all, given the error of the correction for the cell's size.", "The remaining notes are on the crystal's structure and ground state.", "Without spin–orbit coupling, a wide gap in r²SCAN of an oxide of Bi is typically within about 10% of the measured edge of absorption."]}, "run_times": {"this_property": ["Our DFT code, r²SCAN single point (20 atoms, 36 k-points): 10 s on 4 vCPUs (AMD EPYC 9R45).", "Our DFT code, HSE06 single point with band energies (20 atoms, 36 k-points, bands at 4 k-points): 1.8 min on 16 vCPUs (AMD EPYC).", "Our DFT code, r²SCAN single point with band energies (20 atoms, 64 k-points, bands at 4 k-points): 21 s on 4 vCPUs (Intel Xeon 6975P-C).", "Our DFT code, r²SCAN DFPT Γ-point phonons, permittivity and Born charges with their ground state (20 atoms, 36 k-points, further k-points of its own for the field's response): 6 s on one H100 GPU.", "pydefect, finite-size charge corrections, 41 runs: 2 to 3 s each on 4 vCPUs, summing to 1.7 min.", "Its runs, timed or not, include those on the perfect crystal, and any on an element, but not those behind its hull of competing phases."]}}